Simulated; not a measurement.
{"title": "Nb dissolved in Ti₅Si₃", "series": ["Guests in Ti₅Si₃, between the sites", "Guests in Ti₅Si₃, on the Si site", "Guests in Ti₅Si₃, on the Ti site", "Nb in silicides, between the sites", "Nb in silicides, on a metal's site", "Nb in silicides, on a non-metal's site"], "method": "Plane-wave PAW DFT in our DFT code, in a neutral periodic cell of the ideal crystal, of fixed size, at 0 K, with no zero-point energy or spin–orbit coupling. The learned potential PET-OMat-S 1.0 proposed starting structures, and gives none of the values. r²SCAN relaxed them with quicker settings: a 2×2×2 k-mesh, a smearing of 0.2 eV, coarser grids, larger cores for a host's late metals, and plane waves that fade out around 390 eV. r²SCAN's energies are single points at those structures, on a 5×5×5 mesh (interpolated from a coarser one) with that cutoff at 390 eV and a search for lower electronic and magnetic states, and are extrapolated from a smearing of 0.1 eV to none. PBEsol, RPBE and optB86b-vdW gave single points on the coarse mesh, with spin only where r²SCAN has moments and with those structures stretched to each one's own lattice, and take r²SCAN's correction for the mesh.", "definitions": "A solution energy is that of putting one guest atom in the crystal, and is positive where that costs energy. The guest comes from body-centred cubic Nb. A removed host atom goes to a reservoir at either of two limits. Each is where the host meets that pure element (hexagonal close-packed Ti; diamond-cubic Si) or, if that comes first, where the other element's vacancies cost nothing. Each method has its own limits, which are named as in r²SCAN. These are outer bounds, which ignore antisites, the host's other compounds and any that the guest would form. A relaxation volume is by how much the defect would swell the crystal at a fixed shape (which the bulk modulus also assumes), from the cell's pressure. The strain energy is roughly what that swelling would take off the solution energy, and hasn't been taken off. A route's highest saddle includes the making of any vacancy, and so is its activation energy in equilibrium, along its easiest direction. Routes and sites that aren't listed aren't compared, and may be lower.", "known_errors": "These solution energies haven't been checked against measurements. Interstitials' barriers in compounds haven't been checked against measurements. In compounds, activation energies were on average 51% off the measured ones, and 9 of 10 were too high. That misses our mark for the values. In tests, a final mesh 1.6 times as dense moved 9 solution energies by 0.03 eV on average (0.9% of their size, and 0.06 eV at most). Cells of twice the size moved 15 solution energies by 0.05 eV on average (1.4% of their size, and 0.19 eV at most). VASP in our DFT code's place moved 9 solution energies by 0.01 eV on average (0.3% of their size, and 0.03 eV at most).", "host": {"name": "Ti₅Si₃", "structure": "Mn₅Si₃ type", "space_group": "P6_3/mcm (193)", "r²SCAN lattice constants, Å": [7.444, 7.444, 5.113], "r²SCAN bulk modulus, GPa": 148, "supercell": "144 sites, at least 12.89 Å from their images", "formation energy, eV per atom": {"r²SCAN": -0.81, "PBEsol": -0.84, "RPBE": -0.75, "optB86b-vdW": -0.78}, "r²SCAN chemical potentials, in eV from the pure elements'": {"Ti-rich": {"Ti": 0.0, "Si": -2.17}, "Si-rich": {"Ti": -1.3, "Si": 0.0}}}, "sites": {"on the Ti site": {"solution energy, eV": {"against pure Ti": {"r²SCAN": 0.22, "PBEsol": 0.24, "RPBE": 0.22, "optB86b-vdW": 0.26}, "Ti-rich": {"r²SCAN": 0.22, "PBEsol": 0.24, "RPBE": 0.22, "optB86b-vdW": 0.26}, "Si-rich": {"r²SCAN": -1.09, "PBEsol": -1.1, "RPBE": -0.98, "optB86b-vdW": -0.98}}, "agreement": "r²SCAN, PBEsol, RPBE and optB86b-vdW put its value against pure Ti from 0.22 to 0.26 eV, a spread of 18% of r²SCAN's value.", "in r²SCAN": {"guest's nearest atoms' distances, Å": {"Si": [2.59, 2.59, 2.67, 2.77, 2.77], "Ti": [3.12, 3.12, 3.12, 3.12, 3.16, 3.16, 3.16, 3.16, 3.23, 3.23]}, "guest's moment, μB": 0.0, "relaxation volume, Å³": 0.8, "those distances in the perfect crystal, Å": {"Si": [2.56, 2.56, 2.66, 2.77, 2.77], "Ti": [3.12, 3.12, 3.12, 3.12, 3.16, 3.16, 3.16, 3.16, 3.23, 3.23]}, "guest's distance from the site, Å": 0.0, "largest move of a host atom, Å": 0.03, "strain energy of the fixed cell, eV": 0.0, "atoms around the guest (x y z from it, Å)": "Si 2.01 1.63 0.00; Si -2.42 -0.93 0.00; Si 1.34 -2.32 0.00; Si 0.53 -0.92 -2.55; Si 0.53 -0.92 2.56; Ti 2.79 -0.54 -1.27; Ti -0.93 -2.69 -1.28; Ti 2.79 -0.54 1.28; Ti -0.93 -2.69 1.28; Ti 0.94 1.61 -2.56; Ti -1.87 -0.01 -2.56; Ti -1.87 -0.01 2.56; Ti 0.94 1.61 2.56; Ti 0.01 3.23 0.00; Ti -2.80 1.60 0.00", "each Wyckoff site's energy over the lowest, with the quicker settings, eV": [["4d", 0.02], ["6g", 0.0]]}}, "on the Si site": {"solution energy, eV": {"against pure Si": {"r²SCAN": 3.64, "PBEsol": 3.62, "RPBE": 3.38, "optB86b-vdW": 3.41}, "Ti-rich": {"r²SCAN": 1.47, "PBEsol": 1.38, "RPBE": 1.38, "optB86b-vdW": 1.34}, "Si-rich": {"r²SCAN": 3.64, "PBEsol": 3.62, "RPBE": 3.38, "optB86b-vdW": 3.41}}, "agreement": "r²SCAN, PBEsol, RPBE and optB86b-vdW put its value against pure Si from 3.38 to 3.64 eV, a spread of 7% of r²SCAN's value.", "in r²SCAN": {"guest's nearest atoms' distances, Å": {"Ti": [2.61, 2.61, 2.61, 2.61, 2.71, 2.72, 2.72, 2.92, 2.92], "Si": [2.81, 2.81]}, "guest's moment, μB": 0.0, "relaxation volume, Å³": 7.5, "those distances in the perfect crystal, Å": {"Ti": [2.56, 2.56, 2.63, 2.63, 2.63, 2.63, 2.66, 2.77, 2.77], "Si": [3.02, 3.02]}, "guest's distance from the site, Å": 0.22, "largest move of a host atom, Å": 0.26, "strain energy of the fixed cell, eV": 0.01, "atoms around the guest (x y z from it, Å)": "Ti 1.60 1.61 -1.29; Ti -2.19 -0.59 1.29; Ti 1.60 1.61 1.29; Ti -2.19 -0.59 -1.29; Ti -1.35 2.34 0.00; Ti 2.47 -1.13 0.00; Ti -0.25 -2.70 0.00; Si -0.69 1.20 2.44; Si -0.69 1.20 -2.44; Ti 0.65 -1.12 -2.62; Ti 0.65 -1.12 2.62"}}, "added, as an interstitial": {"solution energy, eV": {"r²SCAN": 2.98, "PBEsol": 2.71, "RPBE": 2.79, "optB86b-vdW": 2.68}, "agreement": "r²SCAN, PBEsol, RPBE and optB86b-vdW put it from 2.68 to 2.98 eV, a spread of 10% of r²SCAN's value.", "in r²SCAN": {"form": "The guest is on a site of Ti, 0.04 Å from its centre. An atom of Ti (3.2 Å from the guest) lies off the sites, 2.1 Å from an atom of Ti.", "guest's nearest atoms' distances, Å": {"Si": [2.6, 2.6, 2.69, 2.75, 2.8], "Ti": [3.11, 3.11, 3.16, 3.16, 3.18, 3.2, 3.2, 3.2, 3.2, 3.21, 3.21]}, "guest's moment, μB": -0.01, "relaxation volume, Å³": 14.4, "atoms around the guest (x y z from it, Å)": "Si -2.41 -0.95 -0.08; Si 2.03 1.61 -0.08; Si 1.34 -2.33 -0.04; Si 0.55 -0.95 2.52; Si 0.54 -0.93 -2.58; Ti 2.81 -0.55 1.23; Ti -0.93 -2.71 1.23; Ti 2.81 -0.56 -1.33; Ti -0.92 -2.71 -1.33; Ti -1.00 1.72 2.48; Ti 0.94 1.60 -2.60; Ti -1.86 -0.01 -2.60; Ti 1.25 1.53 2.52; Ti -1.95 -0.32 2.52; Ti 0.01 3.21 -0.02; Ti -2.79 1.60 -0.02", "strain energy of the fixed cell, eV": 0.04}}}, "compared": {"Ti-rich": {"lowest of these sites": {"r²SCAN": "Ti site", "PBEsol": "Ti site", "RPBE": "Ti site", "optB86b-vdW": "Ti site"}, "each route's highest saddle over the guest on its lowest site, eV": {"as an interstitial": {"r²SCAN": 3.63, "PBEsol": 3.29, "RPBE": 3.46, "optB86b-vdW": 3.2}, "by Ti vacancies": {"r²SCAN": 6.01, "PBEsol": 6.05, "RPBE": 5.49, "optB86b-vdW": 5.81}}, "lowest of these routes": {"r²SCAN": "as an interstitial", "PBEsol": "as an interstitial", "RPBE": "as an interstitial", "optB86b-vdW": "as an interstitial"}}, "Si-rich": {"lowest of these sites": {"r²SCAN": "Ti site", "PBEsol": "Ti site", "RPBE": "Ti site", "optB86b-vdW": "Ti site"}, "each route's highest saddle over the guest on its lowest site, eV": {"as an interstitial": {"r²SCAN": 4.94, "PBEsol": 4.63, "RPBE": 4.66, "optB86b-vdW": 4.44}, "by Ti vacancies": {"r²SCAN": 4.71, "PBEsol": 4.71, "RPBE": 4.29, "optB86b-vdW": 4.57}}, "lowest of these routes": {"r²SCAN": "by Ti vacancies", "PBEsol": "as an interstitial", "RPBE": "by Ti vacancies", "optB86b-vdW": "as an interstitial"}}}, "run_times": ["r²SCAN relaxation of the perfect supercell, in our DFT code (144 atoms): 132 s on 16 vCPUs (AMD EPYC).", "r²SCAN single points at the full cutoff, on the fine mesh with a search for lower electronic states, and on the coarse mesh, in our DFT code, 3 runs (144 atoms): 1,320 to 3,175 s each on 32 vCPUs (AMD EPYC, Intel Xeon).", "single points in PBEsol, RPBE, optB86b-vdW, in our DFT code, 3 runs (144 atoms): 230 to 540 s each on 8 vCPUs (AMD EPYC, Intel Xeon).", "relaxations of a reference crystal or molecule in each functional, in our DFT code, 8 runs (1 to 16 atoms): 5 to 34 s each on 8 vCPUs (AMD EPYC).", "a search for single sites' forms with the learned potential PET-OMat-S 1.0, which only proposes structures, 2 runs (144 atoms): 80 to 213 s each on 4 vCPUs (AMD EPYC).", "r²SCAN relaxations of one site, in our DFT code, 2 runs (144 atoms): 692 to 1,305 s each on 8 vCPUs (AMD EPYC, Intel Xeon).", "a search for forms and paths with the learned potential PET-OMat-S 1.0, which only proposes structures, 2 runs (145 atoms): 1,118 to 1,723 s each on 8 vCPUs (AMD EPYC, Intel Xeon).", "a stretch of the search for the lowest path, which is many r²SCAN relaxations and elastic bands, in our DFT code, 4 runs (145 atoms): 2,711 to 5,929 s each on 16 vCPUs (AMD EPYC, Intel Xeon).", "a stretch of the search for the lowest path, which is many r²SCAN relaxations and elastic bands, in our DFT code (145 atoms): 1,893 s on one H100.", "r²SCAN single points at the full cutoff, on the fine mesh with a search for lower electronic states, and on the coarse mesh, in our DFT code, 5 runs (145 atoms): 89 to 140 s each on one H100.", "single points in PBEsol, RPBE, optB86b-vdW, in our DFT code (145 atoms): 93 s on one H100."]}